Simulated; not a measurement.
{"formula": "MnB2", "space_group": "Pmmn", "property": "magnetic moments under pressure", "method": {"name": "r²SCAN, from cells of slightly less and more volume with the shape and atoms relaxed, at 0 K", "program": "dft", "known_error": "In our tests of r²SCAN on three strongly magnetic metals, the net moment's fall with pressure was within 12% of the measured one in two of them, but three times too small in YFe₂, and in 29 crystals whose d ln m/d ln V was 1 or more, another meta-GGA found no magnetic order in half, and typically differed by a factor of two in the rest."}, "notes": ["r²SCAN can give V, Cr or Mn moments that are too large, or that the real metal lacks, and may then make it far too soft. In one test, on ten metals in which a third or more of the atoms were of those elements and had at least 1 μB, three bulk moduli were 24 to 43% below the measured ones, and the rest within 18%.", "The remaining notes are on the crystal's structure and ground state.", "A non-collinear magnetic order, of which none was calculated, may be lower.", "r²SCAN can give a metal moments that are too large, or that the real one lacks, and can choose the wrong order."], "caution": "The crystal's structure or ground state is in some doubt; see the notes after the results.", "structure": {"origin_choice": 2, "cell": {"a": 2.833, "b": 4.321, "c": 3.828}, "sites": [["Mn", "2a", 0.25, 0.25, 0.1323], ["B", "4e", 0.25, 0.046, 0.6327]], "relaxed_in": "r²SCAN", "starting_structure": "a calculated one from the Alexandria database"}, "values": {"log_moment_slope_with_log_volume": 3.62, "hydrostatic_bulk_modulus_GPa": 244}, "measured": ["Measured on MnB2 (P6/mmm): bulk modulus 169.9 GPa (powder, X-ray diffraction in a diamond anvil cell)."], "ground_state": {"method": "r²SCAN", "program": "dft", "energy_above_hull_meV_per_atom": 93, "magnetic_order": "antiferromagnetic"}, "notes_on_the_results": {"notes": ["With 2% less and more volume (steps of 0.02 in ln V), and the shape and atoms relaxed, in the same magnetic order, the pressure changes by +5.14 and −4.61 GPa, which is a bulk modulus of 244 GPa. Each 1% of volume changes a by 0.37%, b by 0.39% and c by 0.25%.", "The integral of the spin density's size, which is 0.45 μB per atom, changes by −6.92% when squeezed and by +7.58% when stretched, so d ln m/d ln V is 3.62.", "The remaining notes are on the crystal's structure and ground state.", "Another structure of this formula, a measured one (COD 9015638) in space group P6/mmm, lies 89 meV per atom below the crystal."]}, "run_times": {"this_property": ["r²SCAN relaxation in a fixed cell, 7 runs (12 atoms, 972 k-points, spin-polarised): from 17 s (3 steps) to 35 s (4 steps) on 16 vCPUs (AMD EPYC), summing to 2.7 min."]}}